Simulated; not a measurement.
{"formula": "CsPa2Br8", "space_group": "P-1", "property": "magnetic ordering temperature, exchange couplings and magnons", "method": {"name": "r²SCAN+rVV10 fit to collinear orders' energies, with a classical Monte Carlo", "program": "The DFT code and UppASD 6.0.2", "known_error": "Our tests had too few crystals with such spins to give its error."}, "notes": ["These values belong to the calculated collinear order, which may well not be the real one, and another order would have others.", "The Curie–Weiss temperature is much rougher than an ordering temperature, and can have the wrong sign where couplings compete.", "With the same couplings, quantum spins S would have mean-field and Curie–Weiss temperatures (S + 1)/S times as large as these classical ones.", "The remaining notes are on the crystal's structure and ground state.", "Few compounds of Pa have been made, so a missing competing phase is likelier than usual.", "A partly filled 5f shell has several states in r²SCAN, and a calculation can end in one that is up to 0.1 eV per atom above the lowest, with another gap and another ranking of the magnetic orders. An order of the 5f electrons can distort a crystal far more here than it really does: in our tests it strained a cubic one by 3.5%.", "r²SCAN puts the filled 5f levels of protactinium too high and the empty ones too low, so the real gap may be much wider than r²SCAN's, as it was by 1.5 to 2 eV in our tests of three dioxides.", "With spin–orbit coupling a gap in r²SCAN+rVV10 is usually too narrow, so it needn't be nearer the real one than the gap without.", "r²SCAN+rVV10 can choose the wrong magnetic order, or give one to a crystal that really has none."], "caution": "Some of these results are doubtful; see the notes after them.", "structure": {"cell": {"a": 7.511, "b": 7.525, "c": 9.131, "alpha": 69.79, "beta": 76.36, "gamma": 65.41}, "sites": [["Cs", "1a", 0, 0, 0], ["Pa", "2i", 0.2762, 0.2356, 0.4832], ["Br", "2i", 0.1387, 0.6801, 0.3826], ["Br", "2i", 0.1745, 0.2539, 0.206], ["Br", "2i", 0.3245, 0.8163, 0.6488], ["Br", "2i", 0.3468, 0.2596, 0.757]], "relaxed_in": "r²SCAN+rVV10", "starting_structure": "a calculated one from the Alexandria database"}, "values": {"curie_temperature_K": null}, "ground_state": {"method": "r²SCAN+rVV10", "program": "dft", "energy_above_hull_meV_per_atom": 98, "magnetic_order": "ferromagnetic", "kind_of_order_is_decided_in_this_method": false}, "notes_on_the_results": {"notes": ["Because of the f moments of Pa, none of the figures below is given as a value.", "The couplings are from the energies of collinear orders, with the relaxed crystal held. 14 runs were made, in cells of up to 44 atoms, of which 1 is left out, for moments that changed their sizes or directions. The k-meshes have 12 to 24 points.", "They are fitted to E = −Σ J e·e over pairs of unit vectors, so a positive J favours parallel spins. There are 7 couplings, out to 8.8 Å, which take in those of longer bonds. Of the couplings, 4 are too small to tell from none, and taken as none. The fit misses the energies by 2.0 meV per spin, where those energies span 200 meV per spin. So large a misfit could hide weak couplings that matter, so the results are rough. The spins are Pa 1.5 μB, by the orders' net moments. Spin–orbit coupling is left out, and the functional describes the f moments of Pa badly, so what follows may be far from the truth.", "The chief couplings in meV, each with the first atom's number of such neighbours: Pa–Pa +188.9 (1 at 3.71 Å), +6.6 (1 at 4.43 Å), −4.7 (1 at 8.83 Å).", "All of one atom's couplings add up to: Pa +191 meV.", "Cooled in UppASD, the model ends in a spiral or canted state, 4.6 meV per spin below this order. That gain is 4.6% of the cooled state's energy. In that state the Pa–Pa pairs at 8.83 Å that are parallel in this order have a mean cosine of −1.00.", "In a classical Monte Carlo (UppASD) the cooled state orders at 43 K, against 774 K in mean field. That state isn't the collinear order that was calculated. In one direction its order has next to no stiffness, since its layers or chains are hardly coupled or since couplings cancel, and a lone layer or chain of such spins never quite orders. So the Monte Carlo's figure is only an estimate: the temperature at which the order spreads across the finite sample that was simulated, or across one of its layers. Whether and where the real crystal orders would depend on its anisotropy and on quantum fluctuations, which are left out. The Curie–Weiss temperature is +738 K for these classical spins.", "The remaining notes are on the crystal's structure and ground state.", "The crystal's relaxation began in space group C2/m with 11 atoms in the primitive cell, and didn't keep that symmetry.", "The ground state's moments on protactinium are the spins alone, without the orbital moments that spin–orbit coupling brings. The real moments on protactinium, and their order, may be quite different, or they may vanish.", "The magnetic order is undecided, since the lowest states are too close to rank with confidence.", "The gap depends on the order: in r²SCAN+rVV10 and on the same k-points, another state, with opposed spins and no net moment, has a gap that is 0.19 eV wider."]}, "run_times": {"this_property": ["r²SCAN+rVV10 single point, 14 runs (spin-polarised): from 33 s (44 atoms, 12 k-points) to 75 s (44 atoms, 16 k-points) on 16 vCPUs (Intel Xeon), summing to 11 min.", "UppASD, classical Heisenberg Monte Carlo temperature scan with the model's ground state (4 spins and 6 couplings per cell, supercells of some thousands of spins): 3.0 min on 16 vCPUs (AMD EPYC).", "Together these used 3.7 vCPU-hours."]}}